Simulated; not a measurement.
{"formula": "RbTl(CO3)2", "space_group": "C2/c", "property": "orbital make-up of the electronic states", "method": {"name": "r²SCAN, with Löwdin's projections of the states", "program": "our DFT code", "known_error": "In our tests on 61 crystals, our DFT code and VASP agreed within 0.05 eV on a centre and 1 point on a share nine times in ten, but another choice of orbitals often changes a share by 10 to 60% of itself, and typically moves a centre by 0.1 eV, or by 0.3 for an early metal's d and 0.7 for a metal's p."}, "notes": ["Our DFT code projects the states on free atoms' orbitals, made orthogonal by Löwdin's method, and our own script averages over energy, so counts and shares are approximate.", "A shell's centre is the mean energy of the middle 80% of its filled states, over all its element's atoms, and its marks are the means around their 10% and 90% points. Its count includes its share of the bonds, so a formally empty shell has one too.", "What a shell has below the lowest energy that is counted, as in the 2s bands of N, O and F, is left out, so its count can be short.", "Energies are from the valence-band top, and states are counted down to −12 eV, or −17 for Rb 4p and Tl 6s. A shell may have gaps between its marks, so its centre is a mean and needn't be a level. Weight in a distant band can pull a mark far out, and the centre too.", "The shares of the highest filled and the lowest empty state are means over any states that are degenerate with them. Those within 0.3 eV can differ, since a flatter band nearby can outweigh that state.", "The rest of the states lies in shells that aren't named, such as most elements' outer s, or in no orbital, as between the atoms. Most metals' empty p shells aren't projected on, so their neighbours' counts and shares take in part of that weight.", "These states are calculated without spin–orbit coupling, which would split Rb 4p and Tl 6p.", "The remaining notes are on the crystal's structure and ground state.", "The gap in r²SCAN is typically 20 to 30% too narrow, by our tests."], "values": {"filled_shells": {"Rb 4p": {"electrons_per_atom": 6.0, "centre_eV": -8.56, "lower_mark_eV": -8.7, "upper_mark_eV": -7.7}, "Tl 6s": {"electrons_per_atom": 0.8, "centre_eV": -6.36, "lower_mark_eV": -9.2, "upper_mark_eV": -2.5}, "Tl 6p": {"electrons_per_atom": 0.8, "centre_eV": -5.41, "lower_mark_eV": -8.4, "upper_mark_eV": -1.9}, "C 2p": {"electrons_per_atom": 1.4, "centre_eV": -5.84, "lower_mark_eV": -7.8, "upper_mark_eV": -5.2}, "O 2p": {"electrons_per_atom": 4.8, "centre_eV": -3.17, "lower_mark_eV": -7.7, "upper_mark_eV": -0.7}}, "shares_within_0.3_eV_of_the_valence_band_top_percent": {"O 2p": 97, "the rest": 2}, "shares_within_0.3_eV_of_the_conduction_band_bottom_percent": {"Tl 6s": 52, "O 2p": 25, "C 2p": 4, "Tl 6p": 1, "the rest": 18}, "shares_of_the_highest_filled_state_percent": {"O 2p": 97, "the rest": 3}, "shares_of_the_lowest_empty_state_percent": {"Tl 6s": 48, "O 2p": 24, "C 2p": 3, "the rest": 26}}, "structure": {"cell": {"a": 9.04, "b": 9.518, "c": 7.201, "beta": 115.82}, "sites": [["Rb", "4e", 0, 0.1018, 0.25], ["Tl", "4e", 0, 0.6428, 0.25], ["C", "8f", 0.2196, 0.3954, 0.2336], ["O", "8f", 0.084, 0.3492, 0.0936], ["O", "8f", 0.1425, 0.1676, 0.7053], ["O", "8f", 0.2232, 0.4882, 0.8307]], "relaxed_in": "r²SCAN", "starting_structure": "a calculated one from the Alexandria database"}, "ground_state": {"method": "r²SCAN", "program": "our DFT code", "energy_above_hull_meV_per_atom": 0, "magnetic_order": "none"}, "notes_on_the_results": {"notes": ["The highest energy at which Rb 4p holds most of the states is −8.36 eV, with no empty range between that and the next filled states."]}, "run_times": {"this_property": ["Our DFT code, r²SCAN single point with density of states (20 atoms, 4×4×4 k-mesh, 9×9×9 k-mesh for the density of states): 52 s on 16 vCPUs (Intel Xeon)."]}}